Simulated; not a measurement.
{"formula": "CuZr2S4", "space_group": "Fd-3m", "property": "electron–phonon coupling and superconductivity", "method": {"name": "Harmonic phonons and their coupling to the electrons by linear response in r²SCAN, without spin–orbit coupling, and then the isotropic Eliashberg equations, with an assumed μ* of 0.13, the conventional value (arXiv:cond-mat/9604124), which we take at the phonons' root mean square energy", "program": "dft", "known_error": "In our tests on 39 superconductors it gave 0.3 to 5.5 times the measured transition temperature, and typically 1.3 times, on 20 its λ was typically 1.5 times the value inferred from experiment, and a few metals that hardly superconduct, or don't, got transitions of up to 12 K."}, "notes": ["The mesh of phonons stands for a supercell 15 Å wide. The electrons' smearing of 0.4 eV, with which the phonons were calculated, can hide a weak charge-density wave. For the sums over the Fermi surface, the phonons and their coupling were interpolated onto a much denser mesh.", "Our own script gets the gap at 0 K, which is Δ and not 2Δ, from the isotropic transition by Mitrović's fit, the coherence length from that gap, and the penetration depth from λ and the plasma energy, as means over directions for a crystal without defects."], "values": {"electron_phonon_coupling_lambda": 0.49, "lambda_by_the_element_that_moves": {"Cu": 0.07, "Zr": 0.19, "S": 0.23}, "three_lowest_branches_share_of_lambda_percent": 17, "most_strongly_coupled_share_of_the_zone_that_gives_half_of_lambda_percent": 44, "superconducting_temperature_K": 1.2, "superconducting_temperature_at_other_mu_star_K": {"0.10": 2.1, "0.16": 0.58}, "superconducting_temperature_anisotropic_K": 1.3, "superconducting_temperature_by_mcmillans_formula_K": 1.4, "superconducting_temperature_by_allen_and_dynes_formula_K": 1.4, "superconducting_gap_meV": 0.18, "gap_spread_percent": 48, "london_penetration_depth_nm": 75, "coherence_length_nm": 360, "sommerfeld_coefficient_with_phonon_enhancement_mJ_per_K2_per_mol_of_formula_units": 9.5, "states_of_both_spins_at_fermi_level_per_eV_per_atom": 0.39, "plasma_energy_eV": 3.2, "root_mean_square_fermi_speed_1e6_m_per_s": 0.45, "coupling_weighted_logarithmic_mean_phonon_energy_meV": 18, "coupling_weighted_root_mean_square_phonon_energy_meV": 23, "lambda_times_mean_square_phonon_energy_meV2": 260, "phonon_energy_below_which_half_of_lambda_lies_meV": 18, "highest_phonon_energy_meV": 47}, "structure": {"origin_choice": 2, "cell": {"a": 10.405}, "sites": [["Cu", "8a", 0.125, 0.125, 0.125], ["Zr", "16d", 0.5, 0.5, 0.5], ["S", "32e", 0.2514, 0.2514, 0.2514]], "relaxed_in": "r²SCAN", "starting_structure": "a calculated one from the Materials Project"}, "ground_state": {"method": "r²SCAN", "program": "dft", "energy_above_hull_meV_per_atom": 0, "magnetic_order": "none"}, "notes_on_the_results": {"notes": ["The anisotropic transition temperature is from equations that let the gap vary over the Fermi surface, and follow the density of states away from the Fermi level. At a quarter of that temperature, the middle 90% of the states at the Fermi level have gaps of 0.14 to 0.23 meV, a spread of 48% of their mean.", "With an eighth of the points on the mesh for the Fermi surface, λ comes out 1% higher, and the transition 0.1 K higher. The full mesh's density of states is within 3% of the converged one. The phonons' own mesh wasn't refined."]}, "run_times": {"this_property": ["r²SCAN single point, 2 runs (14 atoms): 17 s (3×3×3 k-mesh) and 20 s (7×7×7 k-mesh) on 4 vCPUs (Intel Xeon).", "r²SCAN relaxation (14 atoms, 5×5×5 k-mesh, 3 steps): 25 s on 4 vCPUs (Intel Xeon).", "r²SCAN DFPT electron–phonon coupling with its ground state, Boltzmann resistivity and Eliashberg equations (14 atoms, 4×4×4 k-mesh, 2×2×2 q-mesh, 12×12×12 fine k- and q-mesh): 11 min on 16 vCPUs (AMD EPYC).", "Together these used 3.1 vCPU-hours."]}}